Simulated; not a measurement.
{"step": "Ru(acac)3* → Ru(acac)2* + acac*", "covered_by": "NH*, 10 in the cell, or 5.9 a nm²", "abbreviations": {"acac": "acetylacetonate, C5H7O2"}, "face": "Ru(10-15)", "about": "Part of a network of reactions for the thermal atomic layer deposition of Ru on itself. The slab was cut from the crystal at rev-vdW-DF2's lattice (a = 2.711, c = 4.276 Å), and is 7.2 Å thick, with its lowest 50% of atoms held. It has narrow (0001) terraces, between steps of both close-packed sorts. In rev-vdW-DF2's tests of this slab with Cl, CO and an adatom, a finer k-mesh than the energies' moved an energy of adsorption by up to 0.01 eV (0.6%), a wider cell (where the site was the same) by 0.01 eV (0.6%), and more held layers by 0.13 eV (7.0%), where the percentages are of those energies' mean size.", "method": "Plane-wave PAW DFT in our DFT code. rev-vdW-DF2 made the structures and vibrations, from starts that learned potentials proposed, and r²SCAN+rVV10, optB88-vdW and RPBE are single points on those structures. optB88-vdW is close kin to rev-vdW-DF2, so their agreement shows little. RPBE has no dispersion, so it binds large fragments too weakly, to the slab and to each other. A star marks what is adsorbed. Energies are electronic, with no zero-point energy unless they say so. PET-MAD ran with D3 dispersion. The slab is Ru100, with its lowest 50 atoms held, in a cell of 1.69 nm² by 27.5 Å, with a dipole correction. Its k-mesh is 2×2 shifted for structures and 2×2 shifted for energies, which are extrapolated from a Gaussian smearing of 0.2 eV. Each energy had a search for lower electronic states. rev-vdW-DF2's also tested for a magnet, and the other methods have spin only where it found one. In a bond or a structure the slab's atoms are marked (s) and the layer's (l), and z is from the slab's highest atom under the layer alone. Atoms count as bonded within 1.22 times the sum of their covalent radii plus 0.1 Å, and hollows of different stacking aren't told apart. Wavenumbers are with the slab held still, so by the reduced mass the stretch of a bond to one of its atoms is too low, by up to about half where that atom is much the lighter. The layer is held still too, so the stretch of a heavy atom's bond to one of its light atoms can be several times too low. The layer's copies are spectators, and whatever the equation names is added to them. Every structure has that same count, which stay whole on the slab but are arranged anew, and its energy is taken against the layer alone, as its own search arranged it, which needn't be the lowest way. What is added can squeeze the spectators into the rest of a small cell, which can cost more than on a wide face at this coverage. Only a metal atom that is added, bare or in a complex, may bond to spectators, and not if one of its ligands is their like. Any other bond to one counts as another species, and so as another step. Whether such a layer would form, or last at a process's temperature, isn't tested here. Each reactant and product is at its lowest found, in a cell of its own with the whole layer. But Ru(acac)3* was sought by landing the free molecule, so a lower form may lie behind a barrier. A path may pass through such a form, and the values still count from the given one.", "the_layer_alone_in_rev-vdW-DF2": {"copies_by_their_bonds": {"N to 3 Ru": 8, "N to 4 Ru": 2}}, "search": "The learned potential PET-MAD began 32 scans, tried tops in 64 further arrangements of the spectators, and refined the lowest. A further search put DFT's top on the clean face among the spectators. DFT tried only the lowest few paths, and a lower one may exist. Moves between sites, of the spectators too, are taken to be faster than the step.", "known_errors": ["Against 15 barriers of small molecules on Ru, Rh, Ir and NiAl, derived from measurements (three are those of functionals that match molecular beams, one of them RPBE), the mean absolute error was 0.41 eV (46% of the mean size) in rev-vdW-DF2, 0.50 (55%) in r²SCAN+rVV10, 0.35 (39%) in optB88-vdW and 0.16 (18%) in RPBE. On average rev-vdW-DF2 put the 7 from the gas 0.56 eV (77%) too low, the 5 splittings on the surface 0.29 eV (31%) too low and the 3 recombinations 0.28 eV (22%) too high. In rev-vdW-DF2, 29 differences between them of over 0.2 eV (0.87 on average) were 58% off, and 86% had the right sign. So rev-vdW-DF2 missed our pass mark (0.2 eV and 25%, with differences under 50% off and 85% right in sign). RPBE met it. Trends between faces are barely tested. No measured case had a halogen, a precursor or a large ligand, or was on Mo or a silicide.", "In all 26 whole reactions that were checked against tabulated enthalpies (of metal halides, carbonyls and RuO₄), all four methods put the way from the gaseous precursor to the film too far uphill, by a mean 1.6 to 1.9 eV a molecule (47% to 57% of the mean size). Their spread doesn't show this error, and how it's shared among the steps is unknown.", "That check is of clean faces. Among spectators only two values were checked, water's binding among O on Ru and CO's barrier to burning among O on Rh (with 0.44 of a layer, against the measured 0.5), and the mean absolute error was 0.18 eV (20% of the mean size) in rev-vdW-DF2, 0.33 (37%) in r²SCAN+rVV10, 0.18 (21%) in optB88-vdW and 0.27 (30%) in RPBE. These are too few for a pass.", "A lower arrangement may exist. A fragment that is no step's reactant has seldom had such a start.", "Of 161 random states and tops on covered faces, a search twice as long from another seed found one lower by over 0.1 eV for 29 (18%), by 1.12 eV at most, and only a higher one for 25. It found one for 1 of the 2 that had none.", "In 14 random cases with no spin in the narrower cells, VASP's r²SCAN+rVV10 gave the saddles' heights over their two ends within 0.008 eV of this program's on average (1.0% of their mean size), and 0.04 eV at worst."], "outcome": "The top is a saddle that was converged on DFT's forces, with a negative curvature along its mode. DFT relaxations from its two sides gave the structures before and after it. Those could stop at 0.05 eV/Å, so either may be a shelf and no true minimum.", "top_above_the_reactants_eV": {"covered": {"rev-vdW-DF2": 0.34, "r²SCAN+rVV10": 0.36, "optB88-vdW": 0.33, "RPBE": 0.28, "range": "0.08 eV, 24% of their mean size (0.03 eV without RPBE)"}, "clean": {"rev-vdW-DF2": 0.64, "r²SCAN+rVV10": 0.67, "optB88-vdW": 0.75, "RPBE": 0.97}}, "top_above_the_free_molecule_eV": {"covered": {"rev-vdW-DF2": -2.18, "r²SCAN+rVV10": -2.76, "optB88-vdW": -2.29, "RPBE": 2.59, "range": "5.35 eV, 218% of their mean size (0.58 eV without RPBE)", "signs": "differ, but only by RPBE's"}, "clean": {"rev-vdW-DF2": -4.96, "r²SCAN+rVV10": -5.76, "optB88-vdW": -4.88, "RPBE": -0.48}}, "rise_of_the_top_from_the_clean_face_eV": {"rev-vdW-DF2": 2.78, "r²SCAN+rVV10": 3.0, "optB88-vdW": 2.59, "RPBE": 3.07, "range": "0.48 eV, 17% of their mean size (0.41 eV without RPBE)", "signs": "agree"}, "entrance": "PET-MAD pressed the molecule through the layer onto the slab and lifted it off in several ways, and DFT relaxed only the highest point of the lowest one or two, with the height of its centre held and springs that keep its bonds from stretching far, which can raise it. A point whose layer then moved by over 0.8 Å is passed over, so the easiest way in may be lower. It lay 3.4 Å from the slab, and at -0.49 eV against the free molecule in rev-vdW-DF2. So no clear barrier over the gas was seen, but the potential may hide one further in.", "rates": {"about": "By transition-state theory, at kT/h over the highest in free energy of the top and the two sides, with no tunnelling, diffusion or count of equivalent paths. Where two fragments meet, a constant is per site, and is to be multiplied by both coverages. The adsorbate's atoms vibrate harmonically on a rigid slab, with imaginary modes and those under 50 cm⁻¹ raised to that, which understates the entropy of what is loosely bound. They leave out the layer's own vibrations and the entropy of its arrangements. The products apart have no energy here, so no rise to them is counted.", "°C": [200, 300, 400], "forward": {"rev-vdW-DF2_zero_point_change_to_the_top_eV": -0.03, "rev-vdW-DF2_prefactor_over_the_top_at_300_°C_per_s": "6.1e+12", "log10_rate_constant_per_s": {"rev-vdW-DF2": [9.4, 10.1, 10.5], "r²SCAN+rVV10": [9.3, 9.9, 10.4], "optB88-vdW": [9.5, 10.1, 10.6], "RPBE": [10.1, 10.6, 10.9], "range": [0.8, 0.7, 0.5], "range_without_RPBE": [0.2, 0.2, 0.2]}}, "from_the_gas": {"about": "Of an ideal gas that is trapped at every collision, and then either leaves or takes this step, on 15 sites a nm². It assumes a free way to where the path begins, which may be a ready hole in the layer, so the real chance may be orders of magnitude lower.", "collisions_per_site_and_s_at_10_Pa": [4000.0, 3700.0, 3400.0], "log10_chance_per_collision_if_the_way_in_is_free": {"rev-vdW-DF2": [0.0, 0.0, 0.0], "r²SCAN+rVV10": [0.0, 0.0, 0.0], "optB88-vdW": [0.0, 0.0, 0.0], "RPBE": [-37.8, -33.0, -29.7], "range": [37.8, 33.0, 29.7], "range_without_RPBE": [0.0, 0.0, 0.0]}}}, "in_rev-vdW-DF2": {"apart": {"Ru(acac)3*": "Ru to 2 Ru; O to 1 Ru (×5); C to 1 Ru (×5)"}, "along_the_path": {"before": {"eV_against_the_top_on_the_structures_mesh": -0.31, "parting_Ru1–O43_Å": 2.07, "bonded": "Ru to 2 Ru; O to 1 Ru (×5); C to 1 Ru (×5)"}, "top": {"eV_against_the_top_on_the_structures_mesh": 0.0, "parting_Ru1–O43_Å": 2.77, "bonded": "Ru to 2 Ru; O to 1 Ru (×5); C to 1 Ru (×5)"}, "after": {"eV_against_the_top_on_the_structures_mesh": -0.19, "parting_Ru1–O43_Å": 3.57, "bonded": "Ru to 2 Ru; O to 1 Ru (×5); C to 1 Ru (×5)"}}, "at_the_top": {"bonds_to_the_slab_Å": {"Ru1–Ru(s)": [2.52, 2.75], "O15–Ru(s)": [2.14], "C20–Ru(s)": [2.21], "O21–Ru(s)": [2.2], "C22–Ru(s)": [2.2], "C24–Ru(s)": [2.12], "O29–Ru(s)": [2.08], "C34–Ru(s)": [2.33], "O35–Ru(s)": [1.99], "C36–Ru(s)": [2.24], "O43–Ru(s)": [2.21]}, "own_bonds_Å": {"C2–C6": 1.51, "Ru1–O7": 2.1, "C6–O7": 1.28, "C6–C8": 1.41, "C8–C10": 1.39, "C10–C11": 1.5, "Ru1–O15": 2.03, "C10–O15": 1.3, "C16–C20": 1.52, "Ru1–O21": 2.04, "C20–O21": 1.4, "C20–C22": 1.44, "C22–C24": 1.46, "C24–C25": 1.51, "Ru1–O29": 2.06, "C24–O29": 1.36, "C30–C34": 1.51, "C34–O35": 1.35, "C34–C36": 1.45, "C36–C38": 1.43, "C38–C39": 1.5, "C38–O43": 1.3}, "bader_charge_e": -1.62, "bader_charges_e": {"Ru1": 1.06, "C2": 0.02, "C6": 0.77, "O7": -1.1, "C8": -0.04, "C10": 0.68, "C11": 0.02, "O15": -1.1, "C16": 0.03, "C20": 0.42, "O21": -0.99, "C22": -0.11, "C24": 0.48, "C25": 0.03, "O29": -1.0, "C30": 0.02, "C34": 0.53, "O35": -1.05, "C36": -0.14, "C38": 0.72, "C39": 0.01, "O43": -1.1}, "work_function_eV": {"the_layer_alone": 3.76, "with_it": 3.12}, "wavenumbers_cm-1": "64i 16 53 65 72 81 98 107 113 122 128 139 144 165 171 172 183 188 190 204 211 215 224 230 234 242 251 263 269 272 279 297 300 309 351 362 386 403 417 431 442 465 473 487 508 518 532 568 576 582 621 627 658 663 763 786 804 834 848 864 883 923 933 941 965 984 991 991 997 1001 1004 1006 1009 1009 1012 1057 1117 1161 1185 1202 1225 1252 1258 1265 1321 1328 1334 1334 1337 1343 1345 1373 1391 1402 1408 1409 1415 1416 1417 1421 1423 1427 1429 1435 1436 1440 1482 1522 2879 2905 2911 2919 2921 2943 2957 2970 2970 2975 2978 2991 2998 3005 3007 3008 3017 3041 3042 3050 3103", "to_the_nearest_spectators_Å": ["H33–H(l) 2.01", "H17–H(l) 2.03", "H32–H(l) 2.04"], "structure_Å": "Ru1 0.00 0.00 1.43; C2 -0.48 0.89 5.69; H3 -1.11 0.47 6.48; H4 -0.75 1.95 5.55; H5 0.57 0.87 6.01; C6 -0.63 0.16 4.38; O7 0.12 0.59 3.44; C8 -1.55 -0.90 4.28; H9 -2.09 -1.17 5.19; C10 -1.86 -1.64 3.14; C11 -2.85 -2.77 3.21; H12 -3.63 -2.64 2.45; H13 -3.32 -2.83 4.20; H14 -2.33 -3.72 3.00; O15 -1.32 -1.43 1.98; C16 3.33 -2.35 2.29; H17 3.37 -3.21 1.61; H18 4.33 -2.17 2.69; H19 2.64 -2.59 3.12; C20 2.81 -1.13 1.54; O21 1.50 -1.35 1.13; C22 3.29 0.14 2.02; H23 4.07 0.09 2.79; C24 2.58 1.42 1.99; C25 2.76 2.37 3.15; H26 3.82 2.49 3.40; H27 2.32 3.35 2.92; H28 2.25 1.96 4.04; O29 1.38 1.52 1.34; C30 -5.46 1.43 2.40; H31 -5.32 0.95 3.39; H32 -6.02 0.74 1.75; H33 -6.04 2.36 2.55; C34 -4.11 1.68 1.79; O35 -3.40 0.54 1.65; C36 -3.45 2.95 2.01; H37 -4.01 3.70 2.59; C38 -2.07 3.24 1.82; C39 -1.45 4.41 2.54; H40 -0.93 4.01 3.43; H41 -2.20 5.14 2.86; H42 -0.70 4.90 1.90; O43 -1.23 2.47 1.19; Ru(s) -0.25 0.49 -1.04; Ru(s) -1.43 -1.74 -0.14; Ru(s) 4.20 -0.26 0.06; Ru(s) 1.05 -1.86 -0.96; Ru(s) 2.85 2.22 0.04; Ru(s) -4.10 3.00 -0.13; Ru(s) -2.75 0.68 -0.23; Ru(s) -1.54 2.80 -0.97; H(l) -6.67 3.24 0.86; H(l) 1.82 -4.51 1.68; H(l) -8.06 0.81 1.69"}}, "notes": ["In RPBE the reactant lies above the free molecule at this structure, so barriers and rates from that state mean little there."], "run_times": ["a search for a fragment's layers with the learned potential PET-MAD (170 atoms): 4,888 s on 16 vCPUs (AMD EPYC).", "anneals by molecular dynamics, and relaxations with a learned potential, and not DFT (120 atoms): 128 s on one shared H100.", "relaxations with a learned potential, and not DFT (120 atoms): 1 s on one shared H100.", "rev-vdW-DF2 relaxation of a slab in our DFT code, 5 runs (120 atoms): 167 to 548 s each on 16 vCPUs (AMD EPYC, Intel Xeon).", "rev-vdW-DF2 single point on a slab in our DFT code, with a search for lower electronic states, 4 runs (120 to 163 atoms): 82 to 2,381 s each on 16 vCPUs (AMD EPYC, Intel Xeon).", "a search for a fragment's poses with the learned potential PET-MAD (143 atoms): 3,993 s on 16 vCPUs (Intel Xeon).", "a search for a step's saddles with the learned potential PET-MAD, 3 runs (143 to 163 atoms): 958 to 3,003 s each on 16 vCPUs (AMD EPYC, Intel Xeon).", "a search for a fragment's poses among spectators with the learned potential PET-MAD (163 atoms): 2,167 s on 16 vCPUs (Intel Xeon).", "rev-vdW-DF2 search for a saddle and its ends in our DFT code, with the learned potential PET-MAD choosing the steps, 3 runs (163 atoms): 1,174 to 2,592 s each on 16 vCPUs (AMD EPYC, Intel Xeon).", "r²SCAN+rVV10 single point on a slab in our DFT code, with a search for lower electronic states, 2 runs (120 to 163 atoms): 334 to 448 s each on 16 vCPUs (AMD EPYC).", "optB88-vdW single point on a slab in our DFT code, with a search for lower electronic states, 2 runs (120 to 163 atoms): 61 to 189 s each on 16 vCPUs (AMD EPYC, Intel Xeon).", "RPBE single point on a slab in our DFT code, with a search for lower electronic states, 2 runs (120 to 163 atoms): 93 to 97 s each on 16 vCPUs (AMD EPYC, Intel Xeon).", "rev-vdW-DF2 force constants of an adsorbate by finite differences in our DFT code, 8 runs (163 atoms): 1,402 to 3,901 s each on 16 vCPUs (AMD EPYC, Intel Xeon)."]}